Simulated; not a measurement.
{"formula": "AgAlS2", "space_group": "I-42d", "property": "surface energy and band edges", "of": {"face": "(1 0 1)", "terminations": ["S, with Al at 0.40 Å beneath it as cut", "Ag, with S at 0.63 Å beneath it as cut"]}, "method": {"name": "r²SCAN on a slab, with HSE06 for the band edges that are marked so", "program": "dft", "known_error": "In our tests on ten faces, ionisation energies were on average 0.4 eV off in HSE06 and 0.8 in r²SCAN, and up to 1.1 and 1.7 too low (MgO), and seven faces' affinities 0.3 and 0.4 eV off on average, and up to 0.9 and 1.2; the surface energy is untested."}, "notes": ["The band edges are the crystal's own, and leave out the face's states in the gap, which either side may hold.", "The cut breaks 8.9 Ag–S (2.57 Å) and 3.0 Al–S (2.26 Å) bonds per nm², for the two new faces together.", "The slab's two sides differ, so its energy and stress are their means, and any pair of numbers is in the order of the terminations.", "The slab is bare and stoichiometric. A learned potential (PET-OMat) chose its cut and starting positions, from which r²SCAN relaxed it, with its middle held. A reconstruction may have been missed.", "The remaining notes are on the crystal's structure and ground state.", "r²SCAN puts Cu's and Ag's filled d levels too high, so such a compound's gap is typically 0.6 to 1.1 eV too narrow, and can close."], "structure": {"cell": {"a": 5.73, "c": 10.345}, "sites": [["Ag", "4a", 0, 0, 0], ["Al", "4b", 0, 0, 0.5], ["S", "8d", 0.2952, 0.25, 0.125]], "relaxed_in": "r²SCAN", "starting_structure": "a calculated one from the Open Quantum Materials Database", "slab": {"atoms": 32, "thickness_A": 20.1, "surface_cell": {"a": 5.73, "b": 6.57, "gamma": 64.1}}}, "values": {"mean_surface_energy_J_per_m2": 0.54, "ionisation_energy_eV": [6.45, 6.09], "electron_affinity_eV": [3.94, 3.59], "ionisation_energy_hse06_eV": [6.96, 6.57], "electron_affinity_hse06_eV": [3.8, 3.41], "filled_surface_states_above_valence_top_eV": 0.2, "mean_tensile_surface_stress_averaged_over_directions_N_per_m": -0.1, "outer_atoms_move_out_from_slab_middle_A": [{"S": -0.04}, {"Ag": -0.8}]}, "ground_state": {"method": "r²SCAN", "program": "dft", "energy_above_hull_meV_per_atom": 0, "magnetic_order": "none"}, "notes_on_the_results": {"notes": ["Relaxing forms new Ag–Ag bonds of 2.85 Å.", "The remaining notes are on the crystal's structure and ground state.", "The crystal's relaxation began in space group Cc with 8 atoms in the primitive cell, and ended within 0.03 Å of the higher symmetry of space group I-42d."]}, "run_times": {"this_property": ["The learned potential PET-OMat, first guess at the structure, which DFT may not use (8 atoms): 10 s on 4 vCPUs (AMD EPYC).", "The learned potential PET-OMat, screening and relaxations of candidate slabs, 3 runs (at most 128 atoms): from 70 s (1 face) to 5.3 min (13 faces) on 16 vCPUs, summing to 7.7 min.", "r²SCAN single point, 8 runs (cell with vacuum): from 9 s (24 atoms, 16 k-points) to 39 s (72 atoms, 8 k-points) on 16 vCPUs (AMD EPYC), summing to 2.6 min.", "r²SCAN single point, 5 runs: from 12 s (8 atoms, 96 k-points) to 26 s (24 atoms, 6 k-points, cell with vacuum) on 4 vCPUs, summing to 90 s.", "r²SCAN relaxation in a fixed cell, 6 runs (cell with vacuum): from 14 s (32 atoms, 9 k-points, 4 steps) to 59 s (72 atoms, 6 k-points, 6 steps) on 16 vCPUs (AMD EPYC), summing to 2.9 min.", "r²SCAN single point with band energies, 3 runs (cell with vacuum): from 43 s (32 atoms, 16 k-points, bands at 29 k-points) to 2.0 min (72 atoms, 8 k-points, bands at 22 k-points) on 16 vCPUs (AMD EPYC), summing to 3.5 min.", "r²SCAN single point with band energies, 2 runs (8 atoms, bands at 1 k-point): 12 s (48 k-points) and 14 s (60 k-points) on 4 vCPUs (AMD EPYC).", "HSE06 single point with band energies (8 atoms, 60 k-points, bands at 3 k-points): 15 s on 16 vCPUs (AMD EPYC).", "HSE06 single point, 3 runs (cell with vacuum): from 20 s (24 atoms, 4 k-points) to 99 s (48 atoms, 3 k-points) on 16 vCPUs (AMD EPYC), summing to 2.6 min.", "Together these used 5.3 vCPU-hours.", "These runs were for 3 cuts of its faces together."]}}